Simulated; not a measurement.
{"formula": "Ba3Ag2Al7", "space_group": "R-3m", "property": "optical response and colour of a metal", "method": {"name": "r²SCAN", "program": "dft", "known_error": "In our tests on 21 metals, its reflectance near 633 nm missed the measured one by 4 percentage points in the median, but by 19 to 28 in copper, TiN and AuAl₂, and in an earlier test by 38 in VN."}, "notes": ["The spectrum is that of independent particles, without local fields or spin–orbit coupling. The free electrons' damping isn't calculated, but taken as 0.1 eV. The transitions between bands are smeared by 0.1 eV, and their lifetimes, which would smooth peaks and dips, are left out.", "A reflectance is a flat surface's at normal incidence, and the colour is that of its mirror reflection in daylight. They and ε are means over polarisations. The film is free-standing and has that mean ε, and the sunlight is AM1.5G. The sphere is far smaller than the wavelength, and a value for a range is a mean over photon energy. The dip is the lowest clear local minimum from 390 to 750 nm, and its place is only rough.", "The lowest plasmon is taken as the first energy at which ε₁ rises through zero with an ε₂ under 2, or under 5 if that zero is sharp. The strongest peak of energy loss can lie far higher. Over 8 eV ε₁ often grazes zero, so the plasmon can be many eV wide, and another zero could have counted. Its energy hasn't been tested against measurement."], "structure": {"cell": {"a": 5.933, "c": 27.997}, "sites": [["Ba", "3a", 0, 0, 0], ["Ba", "6c", 0, 0, 0.1438], ["Ag", "6c", 0, 0, 0.3364], ["Al", "3b", 0, 0, 0.5], ["Al", "18h", 0.1636, 0.8364, 0.2551]], "relaxed_in": "r²SCAN", "starting_structure": "a calculated one from the Alexandria database"}, "values": {"unscreened_plasma_energy_of_free_electrons_eV": 4.2, "least_unscreened_plasma_energy_over_polarisations_eV": 3.97, "polarisation_of_plasmon_and_onset": "none, as they are those of the mean ε", "lowest_plasmon_eV": 11.05, "interband_onset_eV": null, "reflectance_percent": {"450 nm": 56, "550 nm": 62, "633 nm": 59, "650 nm": 59}, "permittivity_at_633_nm": {"ε1": -4.9, "ε2": 21}, "dip_in_reflectance": {"wavelength_nm": 430, "reflectance_percent": 54}, "interband_ε2": {"0.5 eV": 67, "0.75 eV": 46, "1 eV": 32, "1.25 eV": 31, "1.5 eV": 27, "2 eV": 21, "3 eV": 13, "5 eV": 4.3}, "plasmonic_quality_−ε1/ε2_at_633_nm": 0.23, "colour_CIELAB": {"L*": 82, "a*": -3, "b*": 4, "C*": 5}, "sunlight_absorbed_by_an_opaque_piece_percent": 37, "daylight_through_a_10_nm_film_percent": 22, "width_of_hyperbolic_range_eV": 0.0, "absorption_of_a_small_sphere_in_water_um2_per_um3": {"400 to 700 nm": 17, "700 to 1350 nm": 5.1}, "mean_interband_ε2_from_800_to_2500_nm": 37}, "ground_state": {"method": "r²SCAN", "program": "dft", "energy_above_hull_meV_per_atom": 60, "magnetic_order": "none"}, "notes_on_the_results": {"notes": ["The free electrons' plasma energy is 4.20 eV (4.3 across c and 4.0 along c). With the transitions between bands, the lowest plasmon lies at 11.05 eV, where the mean ε₁ rises through zero and ε₂, with the free electrons' part, is 0.60.", "The mean ε₂ of the transitions between bands is already over 1 at 0.3 eV, the lowest energy that is looked at, so no onset is given. A clear window, in which it stays under 1 just above the plasmon, is looked for only where the plasmon lies under 5 eV.", "At 633 nm, depending on the polarisation, it reflects 58% across c and 63% along c, a contrast of 5 points.", "The absorption of a small sphere of it in water has no strong, clear peak between 0.5 and 5 eV, but rises to 121 μm² per μm³ by 5 eV. The sphere's plasmon needs ε₁ near −3.5 and a small ε₂."]}, "run_times": {"this_property": ["r²SCAN single point with independent-particle optics (12 atoms, 242 k-points, 121-point k-mesh for the optics, 142 bands, k·p interpolation between the k-points): 80 s on 4 vCPUs (AMD EPYC)."]}}